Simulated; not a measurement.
{"formula": "SrPd2As2", "space_group": "I4/mmm", "property": "surface energy and work function", "of": {"face": "(0 0 1)", "termination": "half a plane of Sr, with As at 1.27 Å beneath it as cut"}, "method": {"name": "r²SCAN on a slab", "program": "dft", "known_error": "In our r²SCAN tests, work functions were 0.2 eV too low on average and up to 0.7 (37 faces of 16 crystals), and five elements' mean surface energies within 21% of measurement; compounds' are untested."}, "notes": ["The surface stress is rough: in our test on one face of a metal, it went from 0.8 to 1.9 N/m with the mesh and the thickness.", "The cut leaves half of one plane on each side, and a face that ends in a whole plane can have very different values.", "The cut breaks 20.7 Sr–As (3.36 Å) and 5.2 As–As (2.54 Å) bonds per nm², for the two new faces together.", "The slab is bare and stoichiometric. A learned potential (PET-OMat) chose its cut and starting positions, from which r²SCAN relaxed it, with its middle held. A reconstruction may have been missed, and no other thickness was tried."], "values": {"surface_energy_J_per_m2": 0.93, "work_function_eV": 2.27, "tensile_surface_stress_averaged_over_directions_N_per_m": 1.0, "outer_atoms_move_out_from_slab_middle_A": {"Sr": -0.3}}, "structure": {"cell": {"a": 4.395, "c": 10.291}, "sites": [["Sr", "2a", 0, 0, 0], ["Pd", "4d", 0, 0.5, 0.25], ["As", "4e", 0, 0, 0.3766]], "relaxed_in": "r²SCAN", "starting_structure": "a calculated one from the Materials Project", "slab": {"atoms": 30, "thickness_A": 15.4, "surface_cell": {"a": 4.4, "b": 8.79, "gamma": 90.0}}}, "ground_state": {"method": "r²SCAN", "program": "dft", "energy_above_hull_meV_per_atom": 1, "magnetic_order": "none"}, "notes_on_the_results": {"notes": ["Another cut of this face gives 0.94 J/m², as the mean of its two sides."]}, "run_times": {"this_property": ["The learned potential PET-OMat, first guess at the structure, which DFT may not use (5 atoms): 8 s on 4 vCPUs (Intel Xeon).", "The learned potential PET-OMat, screening and relaxations of candidate slabs, 3 runs (at most 112 atoms): from 46 s (1 face) to 3.5 min (13 faces) on 16 vCPUs (AMD EPYC), summing to 5.2 min.", "r²SCAN relaxation in a fixed cell, 5 runs (cell with vacuum): from 20 s (15 atoms, 81 k-points, 5 steps) to 89 s (30 atoms, 45 k-points, 6 steps) on 16 vCPUs (AMD EPYC), summing to 4.5 min.", "r²SCAN single point, 6 runs: from 25 s (10 atoms, 1,183 k-points) to 1.9 min (40 atoms, 63 k-points, cell with vacuum) on 16 vCPUs (AMD EPYC), summing to 6.2 min.", "r²SCAN single point, 4 runs: from 22 s (5 atoms, 13×13×13 k-mesh) to 85 s (15 atoms, 169 k-points, cell with vacuum) on 4 vCPUs (AMD EPYC), summing to 4.0 min.", "Together these used 4.5 vCPU-hours.", "These runs were for 5 cuts of its faces together."]}}